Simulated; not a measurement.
{"formula": "Sc3RhAu2", "space_group": "P4/mmm", "property": "Bader charges", "method": {"name": "r²SCAN, with Bader's analysis of the density", "program": "our DFT code", "known_error": "In our tests on over 100 crystals, our DFT code's and VASP's mean charges of an element differed by 0.01 e in the median, and by about 0.3 e at most, in perchlorates, where our DFT code's match a calculation with all the electrons."}, "notes": ["A Bader charge is not an oxidation state: in a salt it's usually smaller, and in an alloy it also counts how the atoms share the space.", "Our own script averages the atoms' charges, and gives any maximum of the density on a bond between two like atoms of a non-metal or metalloid to those atoms.", "Electrons between the atoms, as in an electride, count as an atom's unless the density has a maximum there.", "The values leave out spin–orbit coupling."], "structure": {"cell": {"a": 3.294, "c": 10.19}, "sites": [["Sc", "1a", 0, 0, 0], ["Sc", "2g", 0, 0, 0.3454], ["Rh", "1d", 0.5, 0.5, 0.5], ["Au", "2h", 0.5, 0.5, 0.1745]], "relaxed_in": "r²SCAN", "starting_structure": "a calculated one from the Alexandria database"}, "values": {"mean_charges_e": {"Sc": 1.63, "Rh": -1.7, "Au": -1.6}, "mean_basin_volumes_Å3": {"Sc": 10.7, "Rh": 24.6, "Au": 27.0}}, "ground_state": {"method": "r²SCAN", "program": "our DFT code", "energy_above_hull_meV_per_atom": 20, "magnetic_order": "none"}, "run_times": {"this_property": ["Our DFT code, r²SCAN single point with Bader charges (6 atoms, 768 k-points): 11 s on 4 vCPUs (Intel Xeon)."]}}